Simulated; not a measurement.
{"title": "A matched pair for the selective deposition of Co: Co(iPr-amd)₂, with aniline as the inhibitor, on Ru(0001) and on SiO₂", "precursor": "Co(iPr-amd)₂ [bis(N,N'-diisopropylacetamidinato)cobalt]", "inhibitor": "aniline", "co-reactant": "H₂ [hydrogen]", "series": ["Selective deposition: Co(iPr-amd)₂ [bis(N,N'-diisopropylacetamidinato)cobalt], after aniline, on two surfaces. The first is each member in turn, and the second is amorphous SiO₂ with 4.1 OH per nm²", "Selective deposition: each precursor, after aniline, on two surfaces. The first is bare Ru(0001), and the second is amorphous SiO₂ with 4.1 OH per nm²"], "method": "Plane-wave PAW DFT, on periodic slabs. Learned potentials quenched any glass and proposed the poses and paths, and r²SCAN+rVV10 refined the lowest, so it gives the structures, bond lengths and charges. The other functionals' energies are single points on those structures, with hybrids only where the slab has a gap. A lower pose or path may exist, and only a few sorts of first reaction were searched. On a layer those were up to three sorts at what is left of the surface, and one attack on the inhibitor.", "known_errors": "Such calculations failed our test of whether they predict a measured selectivity. A kinetic rule, which we fixed beforehand, turned their energies into a call of growth on one surface, on the other, or with no selectivity. It was right for 22 of 50 published cases (44%), where always saying “no selectivity” is right for 25. Of the 25 selective cases it got 6 and had 3 backwards, and it called 9 of the other 25 selective. Where all the functionals agreed it was right for 19 of 38. On 24 further cases it got 11, as does that same guess. This tests the slabs, the energies and that rule together, and says nothing of any one energy's accuracy. The simpler comparisons of rates that are given here weren't tested themselves, and neither they nor the methods' agreement should be read as a forecast of whether or where a film grows. Each surface is one small, ideal patch, which is taken to stay as it is. A rate is that of the most reactive site that was found, however scarce, so a face with few such sites can seem as reactive as one with many. Steps, grain boundaries, dirt, later reactions, the precursor's decomposition in the gas and the growth of nuclei are left out, so a ratio of first steps' rates isn't a film's selectivity. This method's transition states missed our check against measurements: r²SCAN+rVV10 put 18 of 19, mostly of small molecules on silicon and metals, lower against the gas than experiments do, and was off by 0.38 eV on average (76% of their mean size, or 3.7 decades in a rate at 250 °C), and rev-vdW-DF2 by 0.30 eV (59%). A second check judged r²SCAN+rVV10's mean errors by pass marks that we fixed beforehand. Its measurements are mostly of small molecules, and its desorptions mostly of weakly bound ones, near 200 K. The 55 free-energy barriers to desorption from metals were 22% off, mostly too high, which passes, but is no better than guessing one value for all (rev-vdW-DF2 was 30% off, mostly too low, and misses). Without Au and Ag r²SCAN+rVV10's error is 32%, which would miss. The 31 on bare oxides and graphite were 18% off, which passes (rev-vdW-DF2 was 29% off, and misses). The 20 prefactors of desorption were 1.5 decades off, mostly too high, which only just passes, but is no better than guessing one value for all. The 16 free-energy barriers to a first reaction on metals were 26% off, mostly too low, which misses (rev-vdW-DF2 was 26% off, mostly too low, and misses). The 14 free-energy barriers to a layer's decomposition on metals were 51% off, mostly too high, which misses, and is no better than guessing one value for all (rev-vdW-DF2 was 50% off, and misses). The worst was four times too high, in a perfect layer that left its fragments no free site, and 3 more layers gave no value. The 10 chances that a precursor reacts at a collision were 4.2 decades off, too high in 8, which misses, and is no better than guessing one value for all (rev-vdW-DF2 was 4.0 decades off, too high in 8, and misses). About half of those references are our estimates from the dose that saturates a face, whereas the calculation is for its best site. The 12 chances that H₂ or CH₄ reacts at a collision with a metal were 1.6 decades off, too high in 12, which passes (rev-vdW-DF2 was 1.0 decades off, too high in 10, and passes). The 43 full layers' densities were 27% off, which misses. On metals the outcome was right for 42 of 43 molecules that react on heating, and 18 of 27 that leave whole, which misses. Another 5 of its slowest cases hadn't ended. No rate was checked for a precursor of Mo, Ru or Hf, on a native oxide, or for any precursor on a layer. The SiO₂ slab isn't in its lowest form. The values here count from the slab as it was prepared, unless they say otherwise.", "definitions": "Energies are electronic ones, in eV, with no zero-point term. A binding energy, a top and a reaction energy count from the surface and the molecule apart, and are negative where they lie lower. A reaction's top is its highest saddle, or what stands in for one, and its products may lie higher still. Its barrier is that top above the whole molecule's bound state, as it's given. No barrier was searched between that state and the gas or a path's start, so the desorption barrier is taken as the binding's size. A reaction's values are those of the site where its path was followed, and its product may lie lower at another. A table of the fastest reaction's rates takes each method's own fastest at each temperature. But on a layer each reaction's way in from the gas was followed too, and gives the top where it's the harder step. A layer's loss counts from the intact layer, with any co-reactant apart. It's that of one of the better-held molecules, so a weaker one may go sooner, and the last ones later. A method that has no value for it is given r²SCAN+rVV10's in the fates. Those and the uptakes are a freshly dosed layer's, before any co-reactant. A star marks what is bound to the surface, and ·H a molecule or ligand that has taken up a hydrogen.", "rates": {"about": "Rates are by transition-state theory, from each named method's energies on r²SCAN+rVV10's structures, with a value for each temperature. The spread is the range of the methods' logarithms. rev-vdW-DF2 and optB88-vdW are close kin, so their agreement shows little. Gases are ideal, with their translation, rigid rotation, symmetry number and spin. Calculated vibrations are r²SCAN+rVV10's harmonic ones, of the whole molecule and of the surface's light atoms that it engages. A small imaginary one counts as real, and any under 50 cm⁻¹ is raised to that. Estimated vibrations come from a rule of ours, which turns a gas's rigid motions into soft vibrations and is fitted to calculated ones, so their prefactors are only typical ones. On 919 calculated states, most of them outside that fit, it misses the free energy's thermal part by 12% on average (about 13-fold in a rate at 280 °C), and by far more with bulky ligands, so it's shifted to match a like calculated state where there is one. For a bulky precursor that is bonded or reacting on an insulator's layer, that shift instead comes from fits of ours to how tightly its structure is held, made on about 4,000 calculated states. With each face left out in turn, they miss those states' thermal part by 5% on average (about threefold in a rate at 250 °C). They're less sure in the most crowded states, and at a top that is no saddle. On a conductor's layer the same fits are used, and are less sure, since they were made on insulators. They're corrected there by half of their mean miss on the clean face, for that precursor or else for others. Every site is taken to cover 0.2 nm², to match the calculated one, to ignore its neighbours and to trap each molecule that strikes it while it's empty. Desorption follows from that by detailed balance. “At once” marks a constant over kT/h, about 10¹³ s⁻¹, where this theory fails and no spread is given. A reaction's rate is how fast an unreacted site is converted for good, if that were its only reaction. A product can fall back until its by-product leaves, or until a further step uses it up, which is assumed to take a second. Only the time that a site spends unreacted is counted, so a rate can exceed that step's. A layer's group that leaves as a molecule counts as lost only once it's in the gas. An H atom that splits off an arriving molecule on a metal is assumed not to return. The rate includes the wait for a molecule, so it can't exceed the collisions, and methods that all reach that limit may still differ on the barrier. Tunnelling, other conformers and a weakly bound molecule's free gliding are left out, so the spread isn't the whole error. These are single steps on an ideal face, and not rates of growth.", "celsius": [150, 250, 350], "pressures_Pa": {"precursor": 10, "inhibitor": 100, "co-reactant": 100}}, "surfaces": {"Ru(0001)": {"is": "bare Ru(0001)", "work_function_eV": {"r²SCAN+rVV10": 5.14}}, "SiO₂": {"is": "amorphous SiO₂ with 4.1 OH per nm²", "note": "This is one patch of 1.5 nm² of one glass, whose sites differ from each other and from other patches'. It has strained small rings, and hollows about 5 Å deep.", "slab's_band_edges_from_the_vacuum_eV": {"r²SCAN+rVV10": {"highest_filled": -8.15, "lowest_empty": -1.93}, "HSE06-D3(BJ)": {"highest_filled": -9.09, "lowest_empty": -1.75}}}}, "precursor_on_the_clean_surfaces": {"Ru(0001)": {"cell": "1.57 nm², 100 atoms before the gas, 3×3 k-points and 510 eV", "doubts": ["Some of these results are doubtful; see the notes after them."], "whole_molecule": {"held_by": "3 bonds between its Co and the face's Ru, 5 bonds between its N and the face's Ru and 2 bonds between its C and the face's Ru", "shortest_distances_Å": {"its Co to the face's Ru": 2.5, "its N to the face's Ru": 2.1, "its C to the face's Ru": 2.16}, "its_most_stretched_bond": "Co–N, by 66%", "bader_charge_of_the_bound_molecule_e": -0.77, "binding_energy_eV": {"r²SCAN+rVV10": -4.34, "rev-vdW-DF2": -3.97, "optB88-vdW": -3.79, "spread": "0.55 eV (13%)"}, "vibrations": "calculated", "desorption": {"log10_prefactor_per_second_at_250_C": 26.1, "log10_rate_constant_per_second": {"r²SCAN+rVV10": [-27.1, -16.9, -10.0], "rev-vdW-DF2": [-22.7, -13.3, -7.0], "optB88-vdW": [-20.6, -11.6, -5.6], "spread": [6.5, 5.3, 4.4]}}}, "fastest_reaction_by_r²SCAN+rVV10_at_250_C": {"equation": "Co(iPr-amd)₂ → C₁₆H₃₃CoN₄* + H*, by C–H scission", "doubts": ["Some of these results are doubtful; see the notes after them."], "sort": "scission of one of its C–H bonds", "lengths_at_its_top_Å": {"C–H, parting": 1.51}, "bader_charge_of_the_gas's_atoms_at_its_end_e": -1.22, "reaction_energy_eV": {"r²SCAN+rVV10": -4.62, "rev-vdW-DF2": -4.27, "optB88-vdW": -4.05, "spread": "0.57 eV (12%)"}, "vibrations": "calculated", "log10_prefactor_per_second_at_250_C": 13.0, "notes_on_the_results": {"doubts": ["By r²SCAN+rVV10 at 250 °C its H could return within a second, so its rate holds only if that H is carried off.", "Its reaction energy is that of a lower form of the product, to which no way was calculated."]}}, "other_reactions": [{"equation": "Co(iPr-amd)₂ → Co(iPr-amd)* + iPr-amd*", "doubts": ["Some of these results are doubtful; see the notes after them."], "r²SCAN+rVV10": {"reaction_energy_eV": -4.24}, "notes_on_the_results": {"doubts": ["At 250 °C its product mostly falls back.", "One of its bonds parts where no saddle was located, so its saddle is that of another stage.", "On its path the molecule comes near its periodic image, so the values include that contact.", "Its reaction energy is that of a lower form of the product, to which no way was calculated."]}}], "notes_on_the_results": {"doubts": ["The bound molecule has a bond far longer than in the gas (Co–N, by 66%), so it's only loosely called whole. Its binding, and the barriers that count from it, are those of a molecule that has already opened or partly come apart."]}}}, "inhibitor_on_the_clean_surfaces": {"Ru(0001)": {"cell": "1.01 nm², 64 atoms before the gas, 3×3 k-points and 510 eV", "whole_molecule": {"held_by": "3 bonds between its C and the face's Ru and 1 bond between its N and the face's Ru", "shortest_distances_Å": {"its C to the face's Ru": 2.15, "its N to the face's Ru": 2.21}, "its_most_stretched_bond": "C–C, by 4%", "bader_charge_of_the_bound_molecule_e": -0.29, "binding_energy_eV": {"r²SCAN+rVV10": -3.48, "rev-vdW-DF2": -3.03, "optB88-vdW": -2.75, "spread": "0.73 eV (21%)"}, "vibrations": "calculated", "desorption": {"log10_prefactor_per_second_at_250_C": 19.0, "log10_rate_constant_per_second": {"r²SCAN+rVV10": [-22.2, -14.3, -8.9], "rev-vdW-DF2": [-16.8, -10.0, -5.3], "optB88-vdW": [-13.5, -7.2, -3.0], "spread": [8.7, 7.1, 5.9]}}}, "fastest_reaction_by_r²SCAN+rVV10_at_250_C": {"equation": "aniline → NHPh* + H*, by N–H scission", "doubts": ["Some of these results are doubtful; see the notes after them."], "sort": "scission of its N–H bond", "lengths_at_its_top_Å": {"N–H, parting": 1.45}, "bader_charge_of_the_gas's_atoms_at_its_end_e": -1.01, "barrier_eV": {"r²SCAN+rVV10": 0.95, "rev-vdW-DF2": 0.91, "optB88-vdW": 0.94, "spread": "0.04 eV (4%)"}, "reaction_energy_eV": {"r²SCAN+rVV10": -3.47, "rev-vdW-DF2": -3.03, "optB88-vdW": -2.73, "spread": "0.74 eV (21%)"}, "vibrations": "calculated and estimated", "log10_prefactor_per_second_at_250_C": 13.3, "notes_on_the_results": {"doubts": ["By r²SCAN+rVV10 at 250 °C its H could return within a second, so its rate holds only if that H is carried off.", "Its reaction energy is that of a lower form of the product, to which no way was calculated."]}}, "log10_rate_of_the_fastest_reaction_per_site_per_second": {"r²SCAN+rVV10": [4.1, 5.3, 5.3], "rev-vdW-DF2": [4.6, 5.3, 5.3], "optB88-vdW": [4.2, 5.3, 5.3], "spread": [0.5, 0.0, 0.0]}, "other_reactions": [{"equation": "aniline → C₆H₆N* + H*, by C–H scission", "r²SCAN+rVV10": {"reaction_energy_eV": -3.14}}]}, "SiO₂": {"cell": "1.45 nm², 101 atoms before the gas, 1×1 k-points and 540 eV", "whole_molecule": {"held_by": "1 hydrogen bond between its N and the face's H", "shortest_distances_Å": {"its N to the face's H": 1.73}, "bader_charge_of_the_bound_molecule_e": 0.11, "binding_energy_eV": {"r²SCAN+rVV10": -1.13, "rev-vdW-DF2": -1.03, "optB88-vdW": -1.3, "HSE06-D3(BJ)": -1.16, "ωB97M-V": -1.17, "spread": "0.27 eV (24%)"}, "vibrations": "calculated", "desorption": {"log10_prefactor_per_second_at_250_C": 17.4, "log10_rate_constant_per_second": {"r²SCAN+rVV10": [5.1, 7.5, 9.0], "rev-vdW-DF2": [6.3, 8.5, 9.9], "optB88-vdW": [3.1, 5.8, 7.7], "HSE06-D3(BJ)": [4.7, 7.2, 8.8], "ωB97M-V": [4.7, 7.1, 8.7], "spread": [3.2, 2.7, 2.2]}}}, "fastest_reaction_by_r²SCAN+rVV10_at_250_C": {"equation": "OH* + aniline → NHPh* + H₂O", "doubts": ["Some of these results are doubtful; see the notes after them."], "sort": "condensation of its N–H with the face's O–H group", "lengths_at_its_top_Å": {"N–H, parting": 1.34, "O–H, parting": 1.34, "Si–N, forming": 1.85, "H–O, forming": 1.18}, "barrier_eV": {"r²SCAN+rVV10": 1.66, "rev-vdW-DF2": 1.54, "optB88-vdW": 1.68, "HSE06-D3(BJ)": 1.67, "ωB97M-V": 1.8, "spread": "0.26 eV (16%)"}, "desorption_barrier_of_the_by_product_eV": {"r²SCAN+rVV10": 0.5, "rev-vdW-DF2": 0.38, "optB88-vdW": 0.46, "HSE06-D3(BJ)": 0.39}, "vibrations": "calculated", "log10_prefactor_per_second_at_250_C": 11.8, "notes_on_the_results": {"doubts": ["An approximate top stands in for its transition state, so its rate is rough.", "Its top is a saddle that a separate search of ours found, and wasn't converged again here."]}}, "log10_rate_of_the_fastest_reaction_per_site_per_second": {"r²SCAN+rVV10": [-6.4, -4.9, -4.1], "rev-vdW-DF2": [-5.8, -4.7, -4.0], "optB88-vdW": [-6.5, -3.6, -3.0], "HSE06-D3(BJ)": [-6.5, -4.7, -4.0], "ωB97M-V": [-8.1, -5.9, -5.0], "spread": [2.3, 2.3, 2.0]}, "other_reactions": [{"equation": "aniline → NHPh* + H*, by N–H scission, opening one of the face's Si–O bonds", "r²SCAN+rVV10": {"reaction_energy_eV": -0.46}, "notes_on_the_results": {"doubts": ["At 250 °C its product mostly falls back."]}}]}}, "inhibitor_layers": {"Ru(0001)": {"form": "a layer of C₆H₆N from aniline, held by N–Ru and C–Ru bonds (aniline → C₆H₆N* + ½ H₂)", "molecules_in_the_cell": 3, "molecules_per_nm2": 1.9, "height_Å": 2.6, "bonds_to_the_face": {"N–Ru": {"for_each_molecule": 1.0, "mean_Å": 2.14}, "C–Ru": {"for_each_molecule": 4.7, "mean_Å": 2.28}}, "share_of_the_face_hidden_from_above": 0.74, "widest_opening_from_above_Å": 3.6, "widest_opening_with_one_missing_Å": 6.8, "energy_of_adding_the_first_eV": {"r²SCAN+rVV10": -2.85, "rev-vdW-DF2": -2.47, "optB88-vdW": -2.26, "spread": "0.59 eV (21%)"}, "loss_by_H₂": {"equation": "C₆H₆N* + H₂ → aniline + H*", "doubts": ["Some of these results are doubtful; see the notes after them."], "top_eV": {"rev-vdW-DF2": -0.07, "optB88-vdW": 0.04}, "note": "In r²SCAN+rVV10 its top is crossed far faster than this, and the rate is set by the escape of what leaves.", "reaction_energy_with_the_by_product_adsorbed_eV": {"rev-vdW-DF2": -0.86, "optB88-vdW": -0.77}, "reaction_energy_with_the_by_product_in_the_gas_eV": {"r²SCAN+rVV10": 1.84, "rev-vdW-DF2": 1.58, "optB88-vdW": 1.45, "spread": "0.39 eV (21%)"}, "vibrations": "calculated", "log10_rate_per_molecule_per_second": {"r²SCAN+rVV10": [-14.5, -9.3, -6.3], "rev-vdW-DF2": [-10.7, -6.8, -4.2], "optB88-vdW": [-9.2, -5.6, -3.2], "spread": [5.3, 3.7, 3.1]}, "notes_on_the_results": {"doubts": ["The layer is crowded, in that its weakest molecule gains 0.5 eV less than a lone one in r²SCAN+rVV10. Any one molecule's loss can relieve that, so a fast loss may only thin the layer."]}}}, "SiO₂": {"form": "a layer of C₆H₆N from aniline, held by N–Si bonds, in place of some of the face's OH (aniline + OH* → C₆H₆N* + H₂O)", "molecules_in_the_cell": 5, "molecules_per_nm2": 3.4, "height_Å": 3.9, "bonds_to_the_face": {"N–Si": {"mean_Å": 1.7}}, "hydrogen_bonds": {"the face's O–H to its N": {"for_each_molecule": 0.2, "mean_Å": 1.78}, "its N–H to the face's O": {"for_each_molecule": 0.2, "mean_Å": 2.17}}, "share_of_the_face_hidden_from_above": 0.81, "widest_opening_from_above_Å": 3.2, "widest_opening_with_one_missing_Å": 4.3, "energy_of_adding_the_first_eV": {"r²SCAN+rVV10": 0.11, "rev-vdW-DF2": 0.12, "optB88-vdW": -0.07, "HSE06-D3(BJ)": -0.05, "ωB97M-V": 0.0, "spread": "0.19 eV (173%)"}, "notes_on_the_results": {"doubts": ["By r²SCAN+rVV10 this form wouldn't be taken up in 100 s at 100 Pa and then stay for a second, between 100 and 300 °C, so the layer may not form.", "At 200 °C, with the inhibitor at 100 Pa and what it gives off at 0.1 Pa, this layer's free energy is about 0.4 eV a cell above that of a layer of 1 molecule, by r²SCAN+rVV10 and a lone molecule's thermal terms. So it would fill only with more of the inhibitor, or less of that gas."]}}}, "precursor_on_a_full_layer": {"Ru(0001)": {"cell": "1.57 nm², with 139 atoms in the slab and its layer, 2×2 k-points and a cutoff of 510 eV", "whole_molecule": {"held_by": "hydrogen bonding of its N to an inhibitor's H", "shortest_distances_Å": {"its N to an inhibitor's H": 2.39}, "height_of_its_Co_above_the_undisturbed_layer's_highest_heavy_atom_Å": 3.4, "bader_charge_of_the_bound_molecule_e": -0.03, "binding_energy_eV": {"r²SCAN+rVV10": -1.09, "rev-vdW-DF2": -0.83, "optB88-vdW": -1.27, "spread": "0.44 eV (40%)"}, "vibrations": "estimated", "desorption": {"log10_prefactor_per_second_at_250_C": 20.5, "log10_rate_constant_per_second": {"r²SCAN+rVV10": [8.9, 11.1, 12.6], "rev-vdW-DF2": [12.0, "at once", "at once"], "optB88-vdW": [6.8, 9.4, 11.2], "spread": [5.2, null, null]}}}, "fastest_reaction_by_r²SCAN+rVV10_at_250_C": {"equation": "[C₆H₅N]H* + Co(iPr-amd)₂ → [C₆H₅N]Co(iPr-amd)* + HiPr-amd, where the inhibitor's group is in square brackets", "sort": "an attack at the inhibitor's own N–H", "lengths_at_its_top_Å": {"N–H, parting": 1.33, "H–N, forming": 1.3, "Co–N, forming": 2.04}, "barrier_eV": {"r²SCAN+rVV10": 0.4, "rev-vdW-DF2": 0.42, "optB88-vdW": 0.44, "spread": "0.04 eV (10%)"}, "reaction_energy_with_the_by_product_in_the_gas_eV": {"r²SCAN+rVV10": -1.03, "rev-vdW-DF2": -1.42, "optB88-vdW": -1.45, "spread": "0.42 eV (41%)"}, "desorption_barrier_of_the_by_product_eV": "The products lie under 0.1 eV higher apart than where the path ended, which may be a strained state.", "vibrations": "estimated", "log10_prefactor_per_second_at_250_C": 10.0}, "other_reactions": [{"equation": "Co(iPr-amd)₂ → C₁₆H₃₃CoN₄* + H*, by C–H scission", "r²SCAN+rVV10": {"reaction_energy_eV": -1.09}}]}, "SiO₂": "It wasn't calculated, since this layer isn't shown to stay at any of these temperatures, by any of the methods."}, "precursor_on_a_layer_with_one_molecule_missing": {"Ru(0001)": {"cell": "1.57 nm², with 126 atoms in the slab and its layer, 2×2 k-points and a cutoff of 510 eV", "doubts": ["Some of these results are doubtful; see the notes after them."], "not_searched": ["No further reaction was searched, since in the learned potential the precursor reacts freely with the face itself."], "whole_molecule": {"held_by": "bonding of its Co to the face's Ru and bonding of its N to the face's Ru", "shortest_distances_Å": {"its Co to the face's Ru": 2.54, "its N to the face's Ru": 2.17}, "height_of_its_Co_above_the_undisturbed_layer's_highest_heavy_atom_Å": 0.0, "bader_charge_of_the_bound_molecule_e": -0.31, "binding_energy_eV": {"r²SCAN+rVV10": -2.66, "rev-vdW-DF2": -2.38, "optB88-vdW": -2.64, "spread": "0.28 eV (11%)"}, "vibrations": "estimated", "desorption": {"log10_prefactor_per_second_at_250_C": 25.2, "log10_rate_constant_per_second": {"r²SCAN+rVV10": [-6.1, -0.1, 3.9], "rev-vdW-DF2": [-2.8, 2.6, 6.2], "optB88-vdW": [-5.9, 0.1, 4.1], "spread": [3.3, 2.7, 2.3]}}}, "fastest_reaction_by_r²SCAN+rVV10_at_250_C": {"equation": "Co(iPr-amd)₂ → C₁₆H₃₃CoN₄* + H*, by C–H scission", "doubts": ["Some of these results are doubtful; see the notes after them."], "sort": "scission of one of its C–H bonds", "lengths_at_its_top_Å": {"C–H, parting": 1.47}, "barrier_eV": {"r²SCAN+rVV10": 0.96, "rev-vdW-DF2": 0.98, "optB88-vdW": 1.11, "spread": "0.15 eV (16%)"}, "top_eV": {"r²SCAN+rVV10": -1.7, "rev-vdW-DF2": -1.4, "optB88-vdW": -1.54, "spread": "0.30 eV (18%)"}, "reaction_energy_eV": {"r²SCAN+rVV10": -2.64, "rev-vdW-DF2": -2.26, "optB88-vdW": -2.39, "spread": "0.38 eV (14%)"}, "vibrations": "estimated", "log10_prefactor_per_second_at_250_C": 12.2, "notes_on_the_results": {"doubts": ["By r²SCAN+rVV10 at 250 °C its H could return within a second, so its rate holds only if that H is carried off.", "Its saddle wasn't followed down to the reactants and the products."]}}, "log10_rate_of_the_fastest_reaction_per_site_per_second": {"r²SCAN+rVV10": [2.2, 3.8, 4.0], "rev-vdW-DF2": [2.0, 3.7, 3.0], "optB88-vdW": [0.5, 2.7, 3.7], "spread": [1.7, 1.1, 1.0]}, "notes_on_the_results": {"doubts": ["The bound precursor comes within 2.8 Å of its periodic image, so its energy includes that contact."]}}, "SiO₂": "It wasn't calculated, since this layer isn't shown to stay at any of these temperatures, by any of the methods."}, "run_times": {"about": "Measured hours of all the calculations that this pair draws on, most of which other records share. A card is a GPU.", "programs": ["dft", "dft", "PET-MAD-S 1.6.0", "dft-python", "simple-dftd3 1.7"], "r²SCAN+rVV10": {"core_hours": 5826.69}, "rev-vdW-DF2": {"core_hours": 232.37}, "optB88-vdW": {"core_hours": 241.54}, "HSE06-D3(BJ)": {"core_hours": 37.67, "card_hours": 0.09}, "ωB97M-V": {"core_hours": 91.15, "card_hours": 0.17}, "searches, and other runs": {"core_hours": 715.56, "card_hours": 0.25}}}